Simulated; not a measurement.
{"formula": "In7GaP8", "space_group": "F-43m", "property": "surface energy and band edges", "of": {"face": "(1 1 1)", "terminations": ["half a plane of P, with In3Ga at 2.42 Å beneath it as cut", "half a plane of P, with 3 P at 0.11 Å beneath it as cut"]}, "method": {"name": "r²SCAN+rVV10 on a slab", "program": "dft"}, "notes": ["The cut leaves half of one plane on each side, and a face that ends in a whole plane can have very different values.", "The cut breaks 7.6 In–P (2.53 to 2.56 Å) and 0.8 Ga–P (2.41 Å) bonds per nm², for the two new faces together.", "The slab's two sides differ, so its energy and stress are their means, and any pair of numbers is in the order of the terminations.", "The slab is bare and stoichiometric. A learned potential (PET-OMat) chose its cut."], "caution": "Some of these results are doubtful; see the notes after them.", "values": {"mean_surface_energy_J_per_m2": null, "ionisation_energy_eV": null, "electron_affinity_eV": null}, "structure": {"cell": {"a": 11.661}, "sites": [["In", "4a", 0, 0, 0], ["In", "24g", 0.0004, 0.25, 0.25], ["Ga", "4b", 0.5, 0.5, 0.5], ["P", "16e", 0.3804, 0.3804, 0.3804], ["P", "16e", 0.875, 0.875, 0.875]], "relaxed_in": "r²SCAN+rVV10", "starting_structure": "an ordered model of a disordered alloy, made by putting other elements into a structure from the Materials Project or the Crystallography Open Database and relaxing it with the learned potential PET-OMat", "slab": {"atoms": 96, "thickness_A": 20.2, "surface_cell": {"a": 8.25, "b": 14.28, "gamma": 90.0}}}, "ground_state": {"method": "r²SCAN+rVV10", "program": "dft", "energy_above_hull_meV_per_atom": 14, "magnetic_order": "none"}, "notes_on_the_results": {"notes": ["As cut, the slab has an electric field inside, from a polar cut or from charge that passes between its sides, and it wasn't relaxed. Another termination of this face needn't have one. Such a field tilts a slab's levels, and makes its energy depend on its thickness. So its figures are unreliable, and none is given as a value.", "The remaining notes are on the crystal's structure and ground state.", "At its size, the gap in r²SCAN+rVV10 is typically 20 to 40% too narrow, by our tests, and can be under half the real one."], "on_the_method": {"known_error": "None applies, since it gives no value."}}, "run_times": {"this_property": ["The learned potential PET-OMat, first guess at the structure, which DFT may not use (16 atoms): 8 s on 4 vCPUs (AMD EPYC).", "The learned potential PET-OMat, screening and relaxations of candidate slabs, 4 runs (at most 128 atoms): from 58 s (1 face) to 3.7 min (7 faces) on 16 vCPUs, summing to 8.2 min.", "r²SCAN+rVV10 single point, 17 runs: from 11 s (32 atoms, 9 k-points, cell with vacuum) to 4.0 min (96 atoms, 28 k-points, cell with vacuum) on 16 vCPUs (AMD EPYC), summing to 22 min.", "r²SCAN+rVV10 single point, 7 runs: from 16 s (16 atoms, 36 k-points) to 44 s (32 atoms, 24 k-points) on 4 vCPUs (AMD EPYC), summing to 3.1 min.", "r²SCAN+rVV10 relaxation in a fixed cell, 4 runs (4 k-points, cell with vacuum): from 18 s (48 atoms, 4 steps) to 49 s (80 atoms, 4 steps) on 16 vCPUs (AMD EPYC), summing to 1.9 min.", "r²SCAN+rVV10 single point with band energies, 2 runs (cell with vacuum): 30 s (48 atoms, 9 k-points, bands at 11 k-points) and 98 s (80 atoms, 6 k-points, bands at 14 k-points) on 16 vCPUs (AMD EPYC).", "r²SCAN+rVV10 single point with band energies, 2 runs (16 atoms, bands at 1 k-point): 8 s (16 k-points) and 14 s (4×4×4 k-mesh) on 4 vCPUs (AMD EPYC).", "HSE06 single point (16 atoms, 4×4×4 k-mesh): 25 s on 16 vCPUs (AMD EPYC).", "HSE06 single point, 2 runs (4 k-points, cell with vacuum): 6.5 min (32 atoms) and 24 min (48 atoms) on 16 vCPUs (AMD EPYC).", "Together these used 18 vCPU-hours.", "These runs were for 6 cuts of its faces together."]}}